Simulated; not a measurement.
{"material": "amorphous SiO₂/largely crystalline HfO₂ with an oxide layer of 75% Ti and 25% C", "family": "dipole layers between amorphous silica and largely crystalline hafnia", "design": {"dopant": "Ti", "codopant": "C", "share": 25}, "added_cations_1e14_per_cm2": {"C": 1.81, "Ti": 5.44}, "method": "Learned potentials made this structure. NEP89 quenched the two films, and PET-MAD relaxed them, and then, with every mass set to 25 u, melted the middle of the stack at 5000 K, held it at 3200 K for 4.5 ps, cooled it to 1400 K in 9 ps and then to 100 K, and relaxed it. r²SCAN at 500 eV (PAW, Γ point, dipole correction) then relaxed it for up to 12 steps, towards 0.12 eV/Å. Atoms tagged 0 stayed where the potentials put them, and those tagged 2 moved as one body. The undoped stacks' and crystalline oxides' values were calculated beforehand in the DFT code, with the same PAW files. A threshold shift is the vacuum step of a blank, which is the same stack with a layer of HfO₂, less this stack's. In trials with C alone, no chain of bonds joined the silica to the hafnia in 12 of 16 cells. The shift of such a cell is that of two separate faces with the oxide between them, and not of a bonded gate stack. About half of the carbon was free CO₂.", "check_against_measurements": "This method missed its check: for six elements, differences between mean shifts were 0.32 V off, where 0.25 was allowed and predicting no change gives 0.44. That supports a large change's direction, and not its size. The other quantities are unchecked. No measured shift was compared for C. Measured with Ti alone, in other stacks: about +0.25 V for 1 nm of its oxide (Maeng et al., Applied Physics Letters 96, 082905, 2010).", "limits": "There is no silicon channel, gate metal or fixed charge, and the layer was put at the interface by hand. The potentials have no explicit long-range electrostatics. PET-MAD's energies favour large dipoles more than r²SCAN's do, so it probably exaggerates differences between layers. The slab's free faces can set its gap. The melt's height is fixed by an assumed volume for each oxide, which the added thickness mostly repeats.", "note": "This is one small glass. Its step scatters from glass to glass by 0.6 to 1.2 V, depending on the layer, so only the mean of many is a prediction. A state's shares are as the DFT code divides it among the atoms, and another division would give other shares.", "zero_of_the_shifts": "The blank only adds HfO₂ to HfO₂, which should shift nothing, yet its vacuum step lies 0.26 ± 0.05 V from that of the stack with no layer, for an unknown cause. So the zero of these shifts is unsure by about that much, and those from the blank were mostly more negative than the measured ones. This layer's mean shift is negative from the blank and positive from the stack with no layer, so the calculation doesn't show which way it moves a threshold.", "threshold_shift_of_all_cells_V": {"mean": -0.143, "standard_error": 0.059, "cells": 124, "mean_from_the_stack_with_no_layer": 0.131}, "r2SCAN": {"vacuum_step_hafnia_less_silica_eV": -1.756, "slab_gap_eV": 3.543, "highest_filled_state_shares": {"Si": 0.0, "O": 0.96, "Hf": 0.04, "Ti": 0.0, "C": 0.0}, "lowest_empty_state_shares": {"Si": 0.01, "O": 0.2, "Hf": 0.02, "Ti": 0.77, "C": 0.0}, "threshold_shift_V": -0.023, "largest_force_left_eV_per_angstrom": 0.078, "dopants": {"C": {"effective_coordination_number": 2.48, "oxygen_bond_angstrom": 1.218, "share_of_its_oxygens_on_Si": 0.0, "share_of_its_oxygens_on_Hf": 0.4}, "Ti": {"effective_coordination_number": 4.16, "oxygen_bond_angstrom": 1.846, "share_of_its_oxygens_on_Si": 0.26, "share_of_its_oxygens_on_Hf": 0.57}}, "Si_O_Si_bridges": 43, "oxygens_on_one_Si": 10, "O_O_bonds": 0}, "structure_from_the_learned_potentials": {"cell_angstrom": [10.5, 10.5, 29.0], "elements": "Si O O Si O O O O O O O O O O Si O O O O Si O Si O Si O O O Si O O Si O Si Si O O O O O Si O O Si Si Si Si Si O O O O O O Si Si O O O Si Si Si Si O O O O O O Si Si O O O O O Hf O O Hf Hf O O O Hf Hf O Hf O Hf O O Hf O O O O O O O O O O Hf Hf O Hf O Hf Hf Hf O O Hf O O O O O O O O Hf O O O O O O Hf O O Hf O Hf Hf O Hf O Hf Hf Hf O O O O Ti O Ti O Ti O C O Ti O O O O O O Ti O C O Ti O O O", "tags": "011000001100101101111111010100100110011011101011111001101100001100000110122221121212221222111222221221211121111121112211121121211222111122212122111111111111111111111111", "positions_angstrom": [[5.218, 5.362, 7.827], [1.404, 6.401, 11.535], [8.085, 3.765, 9.224], [4.324, 3.213, 5.938], [1.137, 1.319, 5.754], [6.629, 0.207, 5.957], [0.399, 10.289, 7.908], [4.559, 6.758, 7.268], [0.028, 3.491, 9.278], [1.831, 1.371, 12.111], [2.836, 3.386, 5.297], [2.194, 7.564, 6.484], [0.884, 8.047, 9.65], [7.838, 1.337, 8.074], [1.607, 3.72, 9.019], [9.808, 5.898, 9.876], [4.456, 1.588, 6.067], [9.062, 9.345, 9.525], [6.403, 6.994, 11.251], [1.793, 5.443, 17.222], [5.423, 5.411, 9.398], [4.283, 9.946, 9.265], [3.352, 0.497, 10.073], [5.838, 2.719, 11.691], [0.028, 6.51, 5.336], [7.093, 2.316, 15.83], [10.154, 7.907, 7.489], [0.859, 6.45, 10.018], [5.563, 3.87, 5.062], [4.366, 4.037, 7.361], [2.797, 4.253, 14.738], [4.326, 9.26, 6.116], [7.028, 4.199, 5.764], [9.429, 4.63, 8.909], [10.067, 10.236, 11.801], [3.38, 8.829, 8.48], [7.637, 2.713, 5.972], [5.251, 9.175, 10.292], [4.301, 2.245, 11.868], [1.472, 2.885, 6.033], [3.97, 5.953, 11.469], [7.518, 9.502, 11.548], [6.171, 8.598, 11.485], [0.607, 7.782, 6.166], [2.703, 6.116, 12.46], [0.201, 0.11, 6.287], [8.772, 10.234, 10.845], [6.021, 4.339, 11.729], [1.882, 3.013, 15.216], [6.72, 2.036, 12.889], [5.456, 8.783, 12.914], [1.792, 2.91, 7.624], [9.182, 0.542, 5.976], [5.479, 5.676, 10.988], [7.71, 2.181, 9.452], [9.522, 5.233, 7.385], [6.26, 2.221, 10.186], [2.521, 3.02, 10.135], [10.381, 8.952, 8.722], [7.81, 1.194, 6.472], [5.103, 0.162, 6.509], [3.623, 8.076, 7.055], [1.765, 5.377, 9.101], [8.6, 1.306, 10.488], [5.194, 0.178, 8.116], [0.514, 9.245, 5.452], [6.644, 5.122, 7.059], [0.252, 3.848, 5.56], [9.777, 5.136, 5.798], [2.996, 1.76, 11.042], [2.37, 4.749, 13.262], [8.309, 4.967, 5.076], [2.486, 6.044, 18.57], [5.445, 8.467, 22.113], [5.446, 5.748, 21.928], [1.948, 7.002, 23.51], [1.947, 5.749, 21.928], [5.682, 7.139, 15.351], [8.808, 0.116, 19.713], [5.443, 1.747, 23.502], [3.26, 1.812, 19.968], [3.693, 0.454, 23.867], [5.846, 3.199, 18.532], [7.194, 9.584, 22.399], [0.195, 4.34, 22.416], [1.942, 3.222, 22.12], [8.215, 2.96, 17.552], [7.191, 2.894, 23.936], [8.942, 1.747, 23.504], [8.944, 3.225, 22.123], [2.579, 5.47, 15.832], [5.408, 3.552, 16.38], [9.08, 4.527, 18.184], [7.194, 8.148, 23.932], [1.938, 0.498, 21.915], [8.948, 5.753, 21.935], [8.941, 0.5, 21.916], [1.946, 8.469, 22.112], [0.123, 10.034, 20.321], [0.192, 2.893, 23.938], [5.443, 0.496, 21.914], [4.393, 4.002, 14.774], [3.694, 4.337, 22.409], [1.914, 0.148, 19.619], [0.411, 6.216, 17.068], [5.632, 8.726, 19.195], [3.696, 8.15, 23.931], [4.25, 10.488, 16.92], [10.216, 7.95, 17.636], [1.931, 3.491, 19.722], [7.222, 9.537, 20.248], [5.06, 5.359, 17.438], [5.445, 7.0, 23.511], [0.053, 6.615, 14.173], [8.336, 7.635, 16.466], [3.852, 4.233, 20.242], [7.191, 0.452, 23.871], [3.698, 5.705, 23.883], [7.216, 4.732, 16.37], [1.742, 3.851, 17.717], [6.222, 9.418, 17.176], [3.695, 9.585, 22.395], [7.187, 4.765, 20.292], [7.824, 10.297, 14.85], [7.196, 5.706, 23.889], [9.777, 2.116, 16.749], [8.946, 8.471, 22.121], [8.015, 1.812, 19.213], [9.057, 5.52, 19.828], [5.445, 3.221, 22.117], [0.203, 5.706, 23.892], [1.941, 1.747, 23.503], [0.262, 4.454, 20.326], [5.417, 5.367, 19.468], [1.216, 1.982, 16.789], [0.886, 1.882, 19.083], [0.196, 9.587, 22.397], [0.19, 0.452, 23.872], [8.948, 7.004, 23.517], [5.215, 1.925, 19.933], [7.194, 4.339, 22.414], [5.23, 0.332, 18.861], [3.692, 2.894, 23.932], [0.199, 8.15, 23.931], [9.017, 9.838, 17.812], [2.931, 7.764, 19.099], [1.376, 8.656, 18.694], [7.825, 9.378, 16.426], [2.358, 0.398, 17.592], [4.516, 8.135, 14.301], [0.763, 9.376, 13.837], [0.81, 9.757, 15.05], [1.028, 0.545, 15.16], [6.604, 6.394, 16.72], [4.524, 7.131, 19.948], [6.633, 6.999, 18.571], [9.42, 7.339, 19.314], [3.976, 8.519, 17.85], [4.352, 1.893, 16.584], [3.109, 7.27, 13.523], [7.809, 1.529, 14.264], [8.593, 5.639, 13.414], [9.576, 6.127, 13.788], [0.59, 9.017, 16.03], [0.439, 0.679, 13.049], [3.508, 9.425, 20.237], [9.513, 1.702, 13.658], [3.986, 9.598, 15.184]]}, "structure_after_r2SCAN": {"cell_angstrom": [10.5, 10.5, 29.0], "elements": "Si O O Si O O O O O O O O O O Si O O O O Si O Si O Si O O O Si O O Si O Si Si O O O O O Si O O Si Si Si Si Si O O O O O O Si Si O O O Si Si Si Si O O O O O O Si Si O O O O O Hf O O Hf Hf O O O Hf Hf O Hf O Hf O O Hf O O O O O O O O O O Hf Hf O Hf O Hf Hf Hf O O Hf O O O O O O O O Hf O O O O O O Hf O O Hf O Hf Hf O Hf O Hf Hf Hf O O O O Ti O Ti O Ti O C O Ti O O O O O O Ti O C O Ti O O O", "tags": "011000001100101101111111010100100110011011101011111001101100001100000110122221121212221222111222221221211121111121112211121121211222111122212122111111111111111111111111", "positions_angstrom": [[5.218, 5.362, 7.827], [1.37, 6.412, 11.525], [8.079, 3.767, 9.221], [4.324, 3.213, 5.938], [1.137, 1.319, 5.754], [6.629, 0.207, 5.957], [0.399, 10.289, 7.908], [4.559, 6.758, 7.268], [0.019, 3.49, 9.274], [1.819, 1.382, 12.084], [2.836, 3.386, 5.297], [2.194, 7.564, 6.484], [0.875, 8.052, 9.651], [7.838, 1.337, 8.074], [1.595, 3.726, 9.01], [9.793, 5.898, 9.873], [4.456, 1.588, 6.067], [9.043, 9.344, 9.495], [6.389, 7.004, 11.252], [1.803, 5.478, 17.159], [5.424, 5.413, 9.394], [4.277, 9.951, 9.255], [3.343, 0.502, 10.06], [5.811, 2.738, 11.665], [0.028, 6.51, 5.336], [7.125, 2.374, 15.758], [10.154, 7.907, 7.489], [0.838, 6.454, 10.006], [5.563, 3.87, 5.062], [4.366, 4.037, 7.361], [2.818, 4.275, 14.677], [4.326, 9.26, 6.116], [7.028, 4.199, 5.764], [9.42, 4.629, 8.904], [10.062, 10.227, 11.753], [3.38, 8.829, 8.48], [7.637, 2.713, 5.972], [5.246, 9.185, 10.281], [4.286, 2.242, 11.86], [1.472, 2.885, 6.033], [3.945, 6.0, 11.427], [7.515, 9.492, 11.534], [6.161, 8.608, 11.468], [0.607, 7.782, 6.166], [2.681, 6.138, 12.423], [0.201, 0.11, 6.287], [8.756, 10.229, 10.816], [5.971, 4.357, 11.729], [1.924, 3.023, 15.159], [6.715, 2.065, 12.849], [5.438, 8.812, 12.891], [1.792, 2.91, 7.624], [9.182, 0.542, 5.976], [5.455, 5.697, 10.976], [7.694, 2.188, 9.442], [9.522, 5.233, 7.385], [6.236, 2.243, 10.164], [2.517, 3.032, 10.124], [10.381, 8.952, 8.722], [7.81, 1.194, 6.472], [5.103, 0.162, 6.509], [3.623, 8.076, 7.055], [1.745, 5.384, 9.09], [8.566, 1.303, 10.486], [5.194, 0.178, 8.116], [0.514, 9.245, 5.452], [6.644, 5.122, 7.059], [0.252, 3.848, 5.56], [9.777, 5.136, 5.798], [2.99, 1.768, 11.018], [2.378, 4.756, 13.206], [8.309, 4.967, 5.076], [2.516, 6.089, 18.491], [5.431, 8.538, 22.047], [5.432, 5.819, 21.862], [1.934, 7.073, 23.444], [1.934, 5.82, 21.862], [5.68, 7.205, 15.29], [8.809, 0.17, 19.649], [5.429, 1.818, 23.436], [3.255, 1.865, 19.906], [3.679, 0.525, 23.8], [5.834, 3.248, 18.465], [7.18, 9.656, 22.332], [0.182, 4.411, 22.35], [1.928, 3.293, 22.054], [8.231, 3.012, 17.476], [7.178, 2.965, 23.87], [8.928, 1.818, 23.438], [8.931, 3.296, 22.057], [2.586, 5.488, 15.769], [5.438, 3.597, 16.301], [9.076, 4.585, 18.117], [7.18, 8.22, 23.866], [1.924, 0.57, 21.849], [8.935, 5.824, 21.868], [8.928, 0.571, 21.849], [1.933, 8.54, 22.046], [0.119, 10.087, 20.256], [0.179, 2.965, 23.871], [5.429, 0.567, 21.848], [4.418, 4.045, 14.707], [3.681, 4.408, 22.342], [1.911, 0.195, 19.546], [0.421, 6.253, 17.013], [5.638, 8.78, 19.142], [3.683, 8.222, 23.865], [4.266, 10.533, 16.849], [10.219, 7.983, 17.588], [1.919, 3.533, 19.667], [7.222, 9.597, 20.185], [5.068, 5.41, 17.353], [5.432, 7.072, 23.445], [-0.115, 6.429, 14.137], [8.338, 7.689, 16.416], [3.843, 4.29, 20.174], [7.178, 0.523, 23.805], [3.684, 5.776, 23.817], [7.235, 4.798, 16.289], [1.737, 3.891, 17.661], [6.241, 9.489, 17.117], [3.682, 9.656, 22.328], [7.166, 4.816, 20.225], [7.847, 10.353, 14.782], [7.182, 5.777, 23.822], [9.792, 2.169, 16.689], [8.932, 8.543, 22.054], [8.023, 1.856, 19.124], [9.045, 5.558, 19.765], [5.432, 3.292, 22.051], [0.189, 5.777, 23.826], [1.928, 1.818, 23.437], [0.248, 4.504, 20.262], [5.402, 5.413, 19.378], [1.229, 2.017, 16.719], [0.88, 1.925, 19.022], [0.183, 9.658, 22.33], [0.176, 0.523, 23.806], [8.934, 7.075, 23.451], [5.204, 1.979, 19.874], [7.181, 4.41, 22.348], [5.211, 0.379, 18.809], [3.679, 2.966, 23.866], [0.186, 8.221, 23.864], [9.03, 9.877, 17.759], [2.937, 7.817, 19.037], [1.38, 8.705, 18.623], [7.843, 9.435, 16.362], [2.384, 0.461, 17.528], [4.479, 8.168, 14.258], [0.737, 9.386, 13.787], [0.794, 9.776, 14.996], [0.998, 0.568, 15.102], [6.61, 6.452, 16.65], [4.53, 7.19, 19.883], [6.63, 7.047, 18.505], [9.433, 7.373, 19.263], [3.989, 8.577, 17.799], [4.405, 1.924, 16.493], [3.072, 7.287, 13.499], [7.83, 1.582, 14.201], [8.44, 5.442, 13.339], [9.416, 5.936, 13.734], [0.592, 9.039, 15.983], [0.419, 0.694, 12.995], [3.494, 9.472, 20.177], [9.53, 1.764, 13.589], [3.948, 9.631, 15.132]]}, "run_times": ["melt and quench of 2 cells with the learned potential PET-MAD, 64 runs (168 atoms): 2,254 to 6,858 s each on 4 vCPUs (AMD EPYC, Intel Xeon).", "r²SCAN relaxation, 124 runs (168 atoms): 97 to 1,110 s each on 16 vCPUs (AMD EPYC, Intel Xeon).", "HSE06 single point, 4 runs (168 atoms): 434 to 783 s each on 16 vCPUs (AMD EPYC, Intel Xeon)."]}